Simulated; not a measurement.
{"formula": "FrLiHgPo2", "space_group": "Cmme", "property": "orbital make-up of the electronic states", "method": {"name": "r²SCAN+rVV10, with Löwdin's projections of the states", "program": "our DFT code", "known_error": "In our tests on 61 crystals, our DFT code and VASP agreed within 0.05 eV on a centre and 1 point on a share nine times in ten, but another choice of orbitals often changes a share by 10 to 60% of itself, and typically moves a centre by 0.1 eV, or by 0.3 for an early metal's d and 0.7 for a metal's p."}, "notes": ["Our DFT code projects the states on free atoms' orbitals, made orthogonal by Löwdin's method, and our own script averages over energy, so counts and shares are approximate.", "A shell's centre is the mean energy of the middle 80% of its filled states, over all its element's atoms, and its marks are the means around their 10% and 90% points. Its count includes its share of the bonds, so a formally empty shell has one too.", "Energies are from the valence-band top, and states are counted down to −17 eV. A shell may have gaps between its marks, so its centre is a mean and needn't be a level. Weight in a distant band can pull a mark far out, and the centre too.", "The shares of the highest filled and the lowest empty state are means over any states that are degenerate with them. Those within 0.3 eV can differ, since a flatter band nearby can outweigh that state.", "These states are calculated without spin–orbit coupling, which would split Hg 5d and Po 6p, and could mix or swap the make-up of the band edges.", "The remaining notes are on the crystal's structure and ground state.", "Nearly all the compounds of Fr and Po from which the hull is built are copies of like elements' compounds, so a missing competing phase is likelier than usual.", "The ground state's two gaps alone don't show whether spin–orbit coupling has inverted the bands.", "Without spin–orbit coupling, the gap in r²SCAN+rVV10 of a compound of Pb, Bi or Po can be far wider than the real one, as it is in PbTe and Bi₂Te₃.", "With spin–orbit coupling a gap in r²SCAN+rVV10 is usually too narrow, unless the bands are inverted, so it needn't be nearer the real one than the gap without."], "caution": "Some of these results are doubtful; see the notes after them.", "values": {"filled_shells": {"Hg 5d": {"electrons_per_atom": 9.9, "centre_eV": -6.79, "lower_mark_eV": -7.1, "upper_mark_eV": -6.5}, "Po 6p": {"electrons_per_atom": 5.0, "centre_eV": -1.16, "lower_mark_eV": -3.2, "upper_mark_eV": -0.2}}, "shares_within_0.3_eV_of_the_valence_band_top_percent": {"Po 6p": 95, "Hg 5d": 1, "the rest": 4}, "shares_within_0.3_eV_of_the_conduction_band_bottom_percent": {"Po 6p": 41, "Hg 5d": 2, "the rest": 56}, "shares_of_the_highest_filled_state_percent": {"Po 6p": 95, "Hg 5d": 2, "the rest": 3}, "shares_of_the_lowest_empty_state_percent": {"Po 6p": 38, "Hg 5d": 3, "the rest": 59}}, "structure": {"cell": {"a": 6.817, "b": 16.072, "c": 7.039}, "sites": [["Fr", "4g", 0, 0.25, 0.2841], ["Li", "4a", 0.25, 0, 0], ["Hg", "4d", 0, 0, 0.5], ["Po", "8m", 0, 0.1149, 0.7841]], "relaxed_in": "r²SCAN+rVV10", "starting_structure": "a guess, made by putting other elements into another crystal's structure, with its cell estimated from like compounds, by learned potentials and a fit to DFT's volumes"}, "ground_state": {"method": "r²SCAN+rVV10", "program": "our DFT code", "energy_above_hull_meV_per_atom": 0, "magnetic_order": "none"}, "notes_on_the_results": {"notes": ["The rest of the states lies in shells that aren't named, such as most elements' outer s, or in no orbital, as between the atoms. At the conduction-band bottom it is so large that the named shells are a poor description. Most metals' empty p shells aren't projected on, so their neighbours' counts and shares take in part of that weight."]}, "run_times": {"this_property": ["Our DFT code, r²SCAN+rVV10 single point with density of states (10 atoms, 4×4×4 k-mesh, 648-point k-mesh for the density of states): 20 s on 16 vCPUs (AMD EPYC)."]}}